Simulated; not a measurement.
{"step": "Al(EtCp)(CH3)* → Al(EtCp)* + CH3*", "abbreviations": {"EtCp": "ethylcyclopentadienyl, C7H9"}, "face": "RuAl(110)", "about": "Part of a network of reactions for the thermal atomic layer deposition of RuAl on itself. The slab was cut from the crystal at rev-vdW-DF2's lattice (a = 2.993 Å), and is 6.3 Å thick, with its lowest 50% of atoms held and Al and Ru outermost. In rev-vdW-DF2 its surface energy is 42% above that of the lowest face that was tried, (100), at chemical potentials midway between those of the film's equilibria with its two neighbouring solids. In rev-vdW-DF2's tests of this slab with Cl, CO and an adatom, a finer k-mesh than the energies' moved an energy of adsorption by up to 0.007 eV (0.4%), a wider cell (where the site was the same) by 0.01 eV (0.6%), and more held layers by 0.05 eV (2.7%), where the percentages are of those energies' mean size. The clean slab has no moment in rev-vdW-DF2, but r²SCAN+rVV10 has a magnetic state that is 1 meV an atom lower, which isn't used.", "method": "Plane-wave PAW DFT in our DFT code. rev-vdW-DF2 made the structures and vibrations, from starts that learned potentials proposed, and r²SCAN+rVV10, optB88-vdW and RPBE are single points on those structures. optB88-vdW is close kin to rev-vdW-DF2, so their agreement shows little, and RPBE has no dispersion, so it binds large fragments too weakly. A star marks what is adsorbed. Each fragment is alone in its cell on a clean face, where a film that grows is crowded and rough. Energies are electronic, with no zero-point energy unless they say so. The slab is Al32Ru32, with its lowest 32 atoms held, in a cell of 1.01 nm² by 25 Å, with a dipole correction. Its k-mesh is 2×2 shifted for structures and 3×3 for energies, which are extrapolated from a Gaussian smearing of 0.2 eV. Each energy had a search for lower electronic states. rev-vdW-DF2's also tested for a magnet, and the other methods have spin only where it found one. Wavenumbers are with the slab held still, so by the reduced mass the stretch of a bond to one of its atoms is too low, by up to about half where that atom is much the lighter. Reactants and products are each at their lowest found, and apart, from runs that aren't among those timed here. Atoms count as bonded within 1.22 times the sum of their covalent radii plus 0.1 Å, and hollows of different stacking aren't told apart.", "search": "The learned potential PET-MAD began 18 scans and 40 guesses with the bonds half made, and refined the lowest, which it also tried at 24 other places. Another learned potential climbed from 32 copies of the lowest tops. DFT tried 2 of the lowest paths, and a lower one may exist. Moves between sites and conformers are taken to be faster than the step. One calculator jumped between all these structures, which is the likely cause of any warning on its trajectory's energy.", "known_errors": ["Against 15 barriers of small molecules on Ru, Rh, Ir and NiAl, derived from measurements (three are those of functionals that match molecular beams, one of them RPBE), the mean absolute error was 0.41 eV (46% of the mean size) in rev-vdW-DF2, 0.50 (55%) in r²SCAN+rVV10, 0.35 (39%) in optB88-vdW and 0.16 (18%) in RPBE. On average rev-vdW-DF2 put the 7 from the gas 0.56 eV (77%) too low, the 5 splittings on the surface 0.29 eV (31%) too low and the 3 recombinations 0.28 eV (22%) too high. In rev-vdW-DF2, 29 differences between them of over 0.2 eV (0.87 on average) were 58% off, and 86% had the right sign. So rev-vdW-DF2 missed our pass mark (0.2 eV and 25%, with differences under 50% off and 85% right in sign). RPBE met it. Trends between faces are barely tested. No measured case had a halogen, a precursor or a large ligand, or was on Mo or a silicide.", "In all 26 whole reactions that were checked against tabulated enthalpies (of metal halides, carbonyls and RuO₄), all four methods put the way from the gaseous precursor to the film too far uphill, by a mean 1.6 to 1.9 eV a molecule (47% to 57% of the mean size). Their spread doesn't show this error, and how it's shared among the steps is unknown.", "A random 162 steps were searched again on PET-MAD alone, about three times as hard and from another seed. In rev-vdW-DF2 its top was over 0.1 eV lower (about 14% of a typical barrier) in 24, and that much higher in 11. Only 10 of the lower ones were converged saddles that lead to the products, and those were at most 0.5 eV lower.", "As a test of the program alone, VASP made r²SCAN+rVV10 single points on the same structures for 1099 steps of smaller fragments without spin. Its barriers differed from our DFT code's by a mean 0.004 eV (0.6% of their mean size), and by at most 0.03."], "outcome": "The top is a saddle that was converged on DFT's forces, with a negative curvature along its mode. DFT relaxations from its two sides gave the structures before and after it. Those could stop at 0.05 eV/Å, so either may be a shelf and no true minimum.", "top_above_the_reactants_eV": {"rev-vdW-DF2": 0.54, "r²SCAN+rVV10": 0.57, "optB88-vdW": 0.57, "RPBE": 0.75, "range": "0.21 eV, 35% of their mean size (0.03 eV without RPBE)"}, "reaction_energy_eV": {"rev-vdW-DF2": 0.24, "r²SCAN+rVV10": 0.08, "optB88-vdW": 0.2, "RPBE": -0.23, "range": "0.47 eV, 251% of their mean size (0.16 eV without RPBE)", "signs": "differ, but only by RPBE's"}, "rates": {"about": "By transition-state theory, at kT/h over the highest in free energy of the top and the two sides, with no tunnelling, diffusion or count of equivalent paths. Where two fragments meet, a constant is per site, and is to be multiplied by both coverages. The adsorbate's atoms vibrate harmonically on a rigid slab, with imaginary modes and those under 50 cm⁻¹ raised to that, which understates the entropy of what is loosely bound.", "°C": [200, 300, 400], "forward": {"rev-vdW-DF2_zero_point_change_to_the_top_eV": -0.02, "rev-vdW-DF2_prefactor_over_the_top_at_300_°C_per_s": "7.8e+11", "log10_rate_constant_per_s": {"rev-vdW-DF2": [6.4, 7.3, 8.0], "r²SCAN+rVV10": [6.1, 7.1, 7.8], "optB88-vdW": [6.1, 7.1, 7.8], "RPBE": [4.1, 5.5, 6.4], "range": [2.3, 1.8, 1.6], "range_without_RPBE": [0.3, 0.2, 0.2]}}, "backward": {"rev-vdW-DF2_zero_point_change_to_the_top_eV": -0.05, "rev-vdW-DF2_prefactor_over_the_top_at_300_°C_per_s": "2.9e+11", "log10_rate_constant_per_s": {"rev-vdW-DF2": [8.8, 9.3, 9.6], "r²SCAN+rVV10": [6.8, 7.6, 8.2], "optB88-vdW": [8.1, 8.7, 9.1], "RPBE": [1.5, 3.2, 4.5], "range": [7.3, 6.1, 5.1], "range_without_RPBE": [2.0, 1.7, 1.4]}}}, "in_rev-vdW-DF2": {"apart": {"Al(EtCp)(CH3)*": "Al to 2 Al and 2 Ru; C to 1 Ru (×4); C to 1 Al", "Al(EtCp)*": "Al to 2 Al and 2 Ru", "CH3*": "C to 1 Al and 2 Ru"}, "along_the_path": {"before": {"eV_against_the_top_on_the_structures_mesh": -0.32, "parting_Al1–C2_Å": 2.0, "bonded": "Al to 1 Al and 2 Ru; C to 1 Ru (×4)"}, "top": {"eV_against_the_top_on_the_structures_mesh": 0.0, "parting_Al1–C2_Å": 2.53, "bonded": "Al to 1 Al and 2 Ru; C to 1 Ru (×5)"}, "after": {"eV_against_the_top_on_the_structures_mesh": -0.18, "parting_Al1–C2_Å": 3.15, "bonded": "Al to 1 Al and 2 Ru; C to 2 Ru; H to 1 Ru; C to 1 Ru (×4)"}}, "at_the_top": {"bonds_to_the_slab_Å": {"Al1–Ru(s)": [2.45, 2.45], "Al1–Al(s)": [2.56], "C2–Ru(s)": [2.23], "C13–Ru(s)": [2.4], "C14–Ru(s)": [2.24], "C16–Ru(s)": [2.23], "C18–Ru(s)": [2.31]}, "own_bonds_Å": {"Al1–C2": 2.53, "C6–C10": 1.52, "C10–C13": 1.52, "C13–C14": 1.43, "C14–C16": 1.48, "C16–C18": 1.43, "Al1–C20": 2.07, "C13–C20": 1.54, "C18–C20": 1.53}, "bader_charge_e": 0.12, "bader_charges_e": {"Al1": 1.57, "C2": -0.36, "C6": 0.03, "C10": 0.05, "C13": -0.11, "C14": -0.14, "C16": -0.15, "C18": -0.14, "C20": -0.6}, "work_function_eV": {"clean": 4.91, "with_it": 3.91}, "d_band_centre_of_the_bonded_atoms_when_clean_eV": -0.83, "largest_move_of_a_slab_atom_Å": 0.2, "wavenumbers_cm-1": "158i 80 104 125 133 155 165 197 211 218 244 265 304 310 328 379 395 438 550 561 602 622 684 717 740 768 780 834 877 915 952 957 985 1005 1040 1044 1089 1150 1177 1191 1236 1269 1306 1313 1319 1361 1362 1381 1390 1419 1427 2634 2674 2821 2862 2872 2889 2956 2966 3014 3046 3057 3072", "structure_Å": "Al1 0.00 0.00 1.83; C2 0.92 2.33 2.20; H3 1.46 1.65 2.90; H4 0.04 2.72 2.73; H5 1.63 3.20 2.13; C6 0.67 -4.94 3.12; H7 1.68 -5.29 3.38; H8 -0.05 -5.40 3.81; H9 0.44 -5.34 2.10; C10 0.56 -3.42 3.15; H11 0.65 -3.10 4.22; H12 -0.46 -3.12 2.86; C13 1.58 -2.60 2.39; C14 2.94 -2.99 2.22; H15 3.33 -3.94 2.59; C16 3.80 -1.78 2.19; H17 4.82 -1.82 2.59; C18 2.96 -0.63 2.28; H19 3.34 0.30 2.72; C20 1.55 -1.09 2.66; H21 1.47 -0.97 3.76; Al(s) 1.30 -0.86 -0.19; Ru(s) 0.44 1.70 0.11; Ru(s) -1.38 -0.89 0.01; Ru(s) 2.15 -3.27 0.15; Ru(s) 3.84 -0.87 0.16"}}, "doubts": ["Some of these results are doubtful; see the notes after them."], "notes_on_the_results": {"doubts": ["Al(EtCp)(CH3)* has a ring that lies on the slab, and holds its Al by only one carbon, so it's well on the way to splitting."]}, "run_times": ["a search for a fragment's poses with the learned potential PET-MAD (85 atoms): 680 s on 16 vCPUs (Intel Xeon).", "a search for a step's saddles with the learned potential PET-MAD (85 atoms): 603 s on 16 vCPUs (AMD EPYC).", "rev-vdW-DF2 search for a saddle and its ends in our DFT code, with the learned potential PET-MAD choosing the steps (85 atoms): 740 s on 16 vCPUs (Intel Xeon).", "rev-vdW-DF2 relaxation of a slab in our DFT code (64 atoms): 22 s on 16 vCPUs (AMD EPYC).", "rev-vdW-DF2 single point on a slab in our DFT code, with a search for lower electronic states, 3 runs (64 to 85 atoms): 15 to 615 s each on 16 vCPUs (AMD EPYC, Intel Xeon).", "r²SCAN+rVV10 single point on a slab in our DFT code, with a search for lower electronic states, 2 runs (64 to 85 atoms): 79 to 202 s each on 16 vCPUs (AMD EPYC, Intel Xeon).", "optB88-vdW single point on a slab in our DFT code, with a search for lower electronic states, 2 runs (64 to 85 atoms): 29 to 87 s each on 16 vCPUs (AMD EPYC, Intel Xeon).", "RPBE single point on a slab in our DFT code, with a search for lower electronic states, 2 runs (64 to 85 atoms): 24 to 35 s each on 16 vCPUs (AMD EPYC).", "searches for saddles and their ends with a learned potential, and not DFT (85 atoms): 29 s on one shared H100.", "rev-vdW-DF2 force constants of an adsorbate by finite differences in our DFT code, 4 runs (85 atoms): 334 to 666 s each on 16 vCPUs (AMD EPYC, Intel Xeon)."]}